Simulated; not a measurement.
{"formula": "MnTi(BO3)2", "space_group": "R-3", "property": "electronic permittivity and Born charges", "method": {"name": "HSE06 perturbation theory, with the ions held, on the structure from r²SCAN+U (U = 1.7 eV on Mn and 1.4 eV on Ti), in its magnetic order and averaged over that order's domains", "program": "dft", "known_error": "In our tests of HSE06 on 15 magnetic insulators, beside four in which it gave no value or didn't finish, the electronic permittivity was typically 6% from the measured one, and no crystal's mean error was much over 10%, except in two compounds of Eu, whose values were 20 and 51% too high."}, "notes": ["The indices and the reflectance, at normal incidence, hold well below the gap and above the vibrations, and the polarisability is by Clausius and Mossotti's relation. A single permittivity is a mean over directions, and the single index and the reflectance follow from the mean electronic permittivity. The principal indices are listed lowest first, and the birefringence is their spread.", "Tensors have x along a and y in the plane of a and b, and a Born tensor is that of the atom at its site's listed position, with a row for each direction of the field.", "The structure's stability wasn't tested in HSE06.", "The remaining notes are on the crystal's structure and ground state.", "In our tests on oxides of divalent Mn or Ni, the gap in r²SCAN with a U was mostly too narrow, by up to 1.8 eV.", "r²SCAN+U can choose the wrong magnetic order, or give one to a crystal that really has none."], "caution": "The crystal's structure or ground state is in some doubt; see the notes after the results.", "values": {"electronic_permittivity": 4.07, "refractive_index": 2.02, "principal_refractive_indices": [1.927, 2.062, 2.062], "birefringence": 0.134, "reflectance_below_the_gap": 0.114, "electronic_polarisability_Å3_per_formula_unit": 11.6, "electronic_permittivity_tensor": [[4.25, 0, 0], [0, 4.25, 0], [0, 0, 3.71]], "born_charges_e": [{"site": "Mn", "mean": 2.66, "tensor": [[2.48, -0.13, 0], [0.13, 2.48, 0], [0, 0, 3.0]]}, {"site": "Ti", "mean": 5.48, "tensor": [[5.8, -0.48, 0], [0.48, 5.8, 0], [0, 0, 4.86]]}, {"site": "B", "mean": 2.56, "tensor": [[3.38, 0.55, 0], [-0.55, 3.38, 0], [0, 0, 0.93]]}, {"site": "O", "mean": -2.21, "tensor": [[-1.77, -0.02, 0.45], [0.14, -3.24, 0.76], [0.45, 0.56, -1.62]]}]}, "structure": {"cell": {"a": 4.715, "c": 14.923}, "sites": [["Mn", "3a", 0, 0, 0], ["Ti", "3b", 0, 0, 0.5], ["B", "6c", 0, 0, 0.2437], ["O", "18f", 0.027, 0.3044, 0.2444]], "relaxed_in": "r²SCAN+U (U = 1.7 eV on Mn and 1.4 eV on Ti)", "starting_structure": "a calculated one from the Open Quantum Materials Database"}, "ground_state": {"method": "r²SCAN+U", "program": "dft", "energy_above_hull_meV_per_atom": 4, "magnetic_order": "antiferromagnetic", "kind_of_order_is_decided_in_this_method": false}, "notes_on_the_results": {"notes": ["The remaining notes are on the crystal's structure and ground state.", "The magnetic order is undecided, since the lowest states are too close to rank with confidence.", "The gap depends on the order: in r²SCAN+U and on the same k-points, another state, with a net moment of 5.0 μB per formula unit, has a gap that is 0.14 eV narrower."]}, "run_times": {"this_property": ["HSE06 single point (20 atoms, 24 k-points, spin-polarised): 24 s on 16 vCPUs (AMD EPYC).", "HSE06 DFPT permittivity and Born charges with their ground state (20 atoms, 24 k-points, further k-points of its own for the field's response, spin-polarised): 8.2 min on 16 vCPUs (AMD EPYC).", "Together these used 2.3 vCPU-hours."]}}